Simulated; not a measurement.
{"formula": "Y2FeAuC", "space_group": "P4/mmm", "property": "magnetocrystalline anisotropy and orbital moments", "method": {"name": "r²SCAN with spin–orbit coupling, in the projected form, by second variation, summed by tetrahedra", "program": "dft", "known_error": "On 20 ferromagnetic metals in our tests, given their measured structures and orders, it had the measured easy direction for 16 and the anisotropy constant within a factor of two for 10, but another order can reverse its sign. r²SCAN has no unique form for spins that can tilt. On 60 random magnets with small cells, in the DFT code but with smearing, older PAW data and coarser k-meshes, the spin–orbit part in its multicollinear form, which we trust less, differed from the projected form's by a median of 21%, and had the other sign for 6. In the projected form, second variation came within 10% of self-consistent runs for 56 of the 58 of those that had both."}, "notes": ["In the calculated order, spins are opposed in all of the Fe–Fe pairs at 3.74 Å and in none at 4.98 Å. The real crystal's pattern can be another.", "With so heavy an element, second variation can be a third off a self-consistent result.", "The anisotropy is for 0 K, and includes the dipolar energy. We haven't tested the orbital moments against measurements.", "The remaining notes are on the crystal's structure and ground state.", "r²SCAN can give a metal moments that are too large, or that the real one lacks, and can choose the wrong order."], "values": {"anisotropy_constant_MJ_per_m3": -0.44, "anisotropy_energy_meV_per_magnetic_atom": -0.26, "easy_plane_at_right_angles_to": "c", "direction_is_clear_of_the_k_point_error": true, "orbital_moments_μB": {"spins along c": {"Fe": 0.051, "Au": -0.014}, "spins along a": {"Fe": 0.02, "Au": -0.005}}}, "structure": {"cell": {"a": 4.981, "c": 3.738}, "sites": [["Y", "2e", 0, 0.5, 0.5], ["Fe", "1a", 0, 0, 0], ["Au", "1c", 0.5, 0.5, 0], ["C", "1b", 0, 0, 0.5]], "relaxed_in": "r²SCAN", "starting_structure": "a calculated one from the Alexandria database"}, "ground_state": {"method": "r²SCAN", "program": "dft", "energy_above_hull_meV_per_atom": 0, "magnetic_order": "antiferromagnetic"}, "notes_on_the_results": {"notes": ["Spin–orbit coupling is added to the collinear state by second variation. In r²SCAN the spin moments within atomic spheres are Fe ±2.04 μB.", "The spins lie in the plane at right angles to c. Along c they cost 0.256 meV per magnetic atom more, so K = −0.44 MJ/m³, to within about 0.09 from the k-points and how they are summed.", "In meV per magnetic atom, the energy along a less that along c is made of −0.291 from spin–orbit coupling in second variation with smearing, +0.049 from removing the smearing and −0.014 from the dipolar fields between the atoms (without a sample's shape). Half the change in each element's spin–orbit energy is Y −0.053, Fe −0.187, Au +0.167, C −0.003. That splits what two elements cause together equally between them, and would add up to the first part if second order were exact. Here the shares add up to −0.077, which is far from it, so they are at best a rough guide to which element causes the anisotropy.", "Orbital moments are means over a site's atoms, projected on orthogonalised (Löwdin) atomic orbitals, in second variation, and positive where parallel to the atom's spin.", "The dipolar part is summed over the spin density of the run without spin–orbit coupling. It leaves out each atom's field on itself, taking an atom to be all the points that lie nearest to it. With touching spheres as the atoms, it would be −0.024 meV per magnetic atom, in place of −0.014.", "In its projected form, r²SCAN sees the spin density only along the direction that is being tested, so a tilt of the spins away from that direction has no exchange field.", "By the DFT code's own check, second variation's spin–orbit part may be off even in sign, through terms of higher order in the coupling or too coarse a k-mesh.", "The finest k-mesh has 5,832 points. The directions' energies are summed on it by tetrahedra, which have no smearing but converge more slowly with the k-mesh. The density, the spin and orbital moments and the elements' shares have a Gaussian smearing of 0.1 eV. The PAW data and the cutoff, of 561 eV, are the defaults of the DFT code."]}, "run_times": {"this_property": ["r²SCAN single point (10 atoms, 216 k-points, spin-polarised): 52 s on 4 vCPUs (Intel Xeon).", "NumPy and SciPy, dipolar sum over the spin density: 13 s on 4 vCPUs (Intel Xeon).", "r²SCAN single point with force-theorem magnetic anisotropy, continued from the converged state, 2 runs (10 atoms, 216 k-points, spin-polarised): 4.6 min (1,728-point k-mesh for the non-self-consistent bands) and 16 min (5,832-point k-mesh for the non-self-consistent bands) on 4 vCPUs (Intel Xeon).", "Together these used 86 vCPU-minutes."]}}